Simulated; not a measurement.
{"formula": "VRuB", "space_group": "P-62m", "property": "magnetic moments under pressure", "method": {"name": "r²SCAN, from cells of slightly less and more volume with the shape and atoms relaxed, at 0 K", "program": "dft", "known_error": "In our tests of r²SCAN on three strongly magnetic metals, the net moment's fall with pressure was within 12% of the measured one in two of them, but three times too small in YFe₂, and in 29 crystals whose d ln m/d ln V was 1 or more, another meta-GGA found no magnetic order in half, and typically differed by a factor of two in the rest."}, "caution": "The crystal's structure or ground state is in some doubt; see the notes after the results.", "structure": {"cell": {"a": 6.191, "c": 2.912}, "sites": [["V", "3f", 0.4077, 0, 0], ["Ru", "3g", 0.7423, 0, 0.5], ["B", "1a", 0, 0, 0], ["B", "2d", "1/3", "2/3", 0.5]], "relaxed_in": "r²SCAN", "starting_structure": "a guess, made by putting other elements into a known structure and scaling its cell"}, "values": {"log_moment_slope_with_log_volume": 4.01, "hydrostatic_bulk_modulus_GPa": 294}, "ground_state": {"method": "r²SCAN", "program": "dft", "energy_above_hull_meV_per_atom": 94, "magnetic_order": "ferromagnetic", "kind_of_order_is_decided_in_this_method": false}, "notes_on_the_results": {"notes": ["With 2% less and more volume (steps of 0.02 in ln V), and the shape and atoms relaxed, in the same magnetic order, the pressure changes by +6.13 and −5.62 GPa, which is a bulk modulus of 294 GPa. Each 1% of volume changes a by 0.32% and c by 0.37%.", "The integral of the spin density's size, which is 0.21 μB per atom, changes by −8.22% when squeezed and by +7.84% when stretched, so d ln m/d ln V is 4.01. The net moment changes by −0.037 and +0.033 μB per formula unit.", "The remaining notes are on the crystal's structure and ground state.", "The magnetic order is undecided, since the lowest states are too close to rank with confidence. DFT often gives a metal weak moments that the real one lacks, so this one's may not be real."]}, "run_times": {"this_property": ["r²SCAN relaxation in a fixed cell, 5 runs (9 atoms, 1,088 k-points, spin-polarised): from 9 s (1 step) to 34 s (3 steps) on 16 vCPUs, summing to 1.7 min."]}}